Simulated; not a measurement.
{"material": "amorphous SiO₂/largely crystalline HfO₂ with an oxide layer of 50% Nb and 50% Tm, at 10.9×10¹⁴ cations/cm²", "family": "thinner and thicker dipole layers between amorphous silica and largely crystalline hafnia", "design": {"dopant": "Nb", "codopant": "Tm", "share": 50, "cations": 12}, "added_cations_1e14_per_cm2": {"Nb": 5.44, "Tm": 5.44}, "method": "Learned potentials made this structure. NEP89 quenched the two films, and PET-MAD relaxed them, and then, with every mass set to 25 u, melted the middle of the stack at 5000 K, held it at 3200 K for 4.5 ps, cooled it to 1400 K in 9 ps and then to 100 K, and relaxed it. r²SCAN in our DFT code at 500 eV (PAW, Γ point, dipole correction) then relaxed it for up to 12 steps, towards 0.12 eV/Å. Atoms tagged 0 stayed where the potentials put them, and those tagged 2 moved as one body. The undoped stacks' and crystalline oxides' values were calculated beforehand in our DFT code, with the same PAW files. A threshold shift is the vacuum step of a blank, which is the same stack with a layer of HfO₂, less this stack's. The learned potential is poor for open 4f shells, so it melted Lu in place of Tm, and only the DFT relaxation tells the two apart. There Tm is trivalent, with its 4f electrons held in the core, so their levels are left out of the gap. The blank's layer has as many cations as this one. What HSE06 adds to the blank is taken from a blank with eight. No cell was tested for whether bonds still join the silica to the hafnia.", "check_against_measurements": "At this dose the method failed its check. With La, Al and Y, mean shifts from the blank were 0.37 V off, where predicting no shift gives 0.29, though the three came out in the measured order. From the stack with no layer, which wasn't the check's zero, they were 0.20 V off. The measured values were interpolated or scaled from other doses, and the other elements and quantities are unchecked at this one. No measured shift was compared for Nb. No measured shift was compared for Tm.", "limits": "There is no silicon channel, gate metal or fixed charge, and the layer was put at the interface by hand. The potentials have no explicit long-range electrostatics. PET-MAD's energies favour large dipoles more than r²SCAN's do, so it probably exaggerates differences between layers. The slab's free faces can set its gap. The melt's height is fixed by an assumed volume for each oxide, which the added thickness mostly repeats.", "note": "This is one small glass. Its step scatters from glass to glass by 0.6 to 1.2 V, depending on the layer, so only the mean of many is a prediction. A state's shares are as our DFT code divides it among the atoms, and another division would give other shares.", "caution": "Some of these results are doubtful; see the notes after them.", "zero_of_the_shifts": "The blank only adds HfO₂ to HfO₂, which should shift nothing, yet its vacuum step lies 0.41 ± 0.05 V from that of the stack with no layer, for an unknown cause. So the zero of these shifts is unsure by about that much, and those from the blank were mostly more negative than the measured ones. This layer's mean shift is negative from the blank and positive from the stack with no layer, so the calculation doesn't show which way it moves a threshold.", "threshold_shift_of_all_cells_V": {"mean": -0.107, "standard_error": 0.078, "cells": 128, "mean_from_the_stack_with_no_layer": 0.303}, "r2SCAN": {"vacuum_step_hafnia_less_silica_eV": -1.593, "slab_gap_eV": 3.07, "highest_filled_state_shares": {"Si": 0.0, "O": 0.95, "Hf": 0.02, "Tm": 0.03, "Nb": 0.0}, "lowest_empty_state_shares": {"Si": 0.0, "O": 0.32, "Hf": 0.07, "Tm": 0.0, "Nb": 0.61}, "threshold_shift_V": -0.065, "largest_force_left_eV_per_angstrom": 0.078, "dopants": {"Nb": {"effective_coordination_number": 4.75, "oxygen_bond_angstrom": 1.921, "share_of_its_oxygens_on_Si": 0.18, "share_of_its_oxygens_on_Hf": 0.5}, "Tm": {"effective_coordination_number": 5.89, "oxygen_bond_angstrom": 2.246, "share_of_its_oxygens_on_Si": 0.26, "share_of_its_oxygens_on_Hf": 0.44}}, "Si_O_Si_bridges": 44, "oxygens_on_one_Si": 8, "O_O_bonds": 0}, "structure_from_the_learned_potentials": {"cell_angstrom": [10.5, 10.5, 31.0], "elements": "Si O Si Si Si O O O O Si O O Si O O O O O Si O O Si O O Si Si O Si O Si O O O O Si O O Si O Si O O O Si Si O Si Si Si O Si O O O Si O O O O O O O O Si O O O O O Si O O Hf O Hf O O O O O O Hf O O O Hf Hf O Hf O O Hf Hf Hf O O Hf O Hf O O Hf Hf Hf O Hf O O O Hf O O Hf Hf Hf O O O O O O Hf O O Hf O O O O O O O O O O Hf O O Hf Hf O O O O O O Tm O O O O O Nb O O Tm Nb Nb O O O O O Tm O Tm O O Nb O O Tm O O O O O Tm Nb Nb", "tags": "000010011100010000011100110110011101101110000110110000111001101111001000221212122212212122222111211121122122221122122121122111222221111112111111111111111111111111111111111111111111", "positions_angstrom": [[8.664, 9.329, 6.387], [10.185, 8.838, 6.326], [7.684, 6.596, 6.24], [7.259, 2.282, 8.666], [7.885, 8.747, 11.849], [2.057, 10.131, 6.308], [5.978, 1.662, 7.872], [2.629, 5.35, 11.174], [3.795, 7.544, 11.975], [2.766, 2.361, 9.263], [9.453, 3.037, 5.393], [3.985, 9.291, 7.783], [4.941, 5.082, 6.413], [10.309, 10.405, 9.719], [10.035, 4.465, 7.642], [1.264, 8.725, 8.372], [8.048, 9.364, 7.907], [1.68, 3.224, 8.439], [7.469, 8.053, 8.706], [6.947, 8.297, 18.123], [3.552, 7.275, 9.49], [7.952, 9.349, 17.409], [6.226, 5.941, 5.897], [8.746, 0.332, 5.776], [5.235, 4.374, 9.36], [3.802, 6.379, 10.835], [8.416, 2.32, 7.55], [9.184, 0.716, 10.6], [4.121, 3.206, 9.522], [5.539, 1.998, 6.326], [4.389, 0.881, 6.056], [0.419, 6.083, 12.478], [0.226, 7.97, 10.659], [7.913, 1.358, 9.824], [3.386, 0.126, 7.097], [2.148, 1.911, 10.682], [0.392, 4.873, 10.083], [2.026, 5.938, 6.26], [8.574, 10.213, 11.699], [3.574, 9.139, 11.565], [6.716, 3.686, 9.296], [6.88, 1.986, 5.404], [7.811, 8.13, 5.639], [4.512, 8.522, 9.084], [0.859, 4.606, 8.556], [10.026, 1.886, 11.314], [1.047, 2.041, 11.87], [1.22, 8.806, 6.75], [1.116, 4.956, 11.54], [5.118, 5.448, 10.586], [9.922, 4.499, 6.013], [8.8, 5.603, 5.618], [1.813, 5.718, 7.861], [5.887, 7.891, 8.566], [0.111, 7.66, 12.225], [1.066, 3.586, 12.378], [6.61, 8.831, 12.792], [4.932, 5.23, 8.017], [3.539, 5.602, 5.795], [2.184, 9.532, 10.789], [4.944, 1.58, 17.573], [0.9, 5.006, 5.497], [4.697, 9.453, 10.41], [0.899, 9.209, 9.851], [7.786, 8.136, 10.311], [9.049, 7.87, 12.701], [4.967, 3.49, 6.102], [1.839, 7.519, 6.007], [1.05, 7.162, 16.466], [8.409, 1.913, 5.979], [7.998, 6.759, 7.854], [3.024, 1.074, 8.341], [6.264, 5.193, 24.081], [7.376, 3.443, 23.791], [4.68, 10.45, 21.481], [10.097, 10.441, 23.593], [4.102, 5.72, 17.458], [7.706, 1.694, 25.605], [3.47, 5.123, 21.635], [4.897, 1.691, 25.557], [10.096, 3.436, 23.589], [3.6, 10.44, 25.18], [2.633, 1.285, 15.249], [2.128, 10.44, 23.788], [7.377, 10.445, 23.791], [7.201, 5.149, 20.231], [1.012, 1.69, 24.07], [0.606, 10.443, 20.072], [1.014, 8.69, 24.072], [2.455, 8.692, 25.602], [2.455, 1.693, 25.596], [8.852, 3.441, 25.178], [1.014, 5.189, 24.071], [2.536, 6.989, 17.84], [6.006, 5.104, 21.896], [9.424, 4.336, 17.842], [6.265, 8.695, 24.079], [1.344, 5.483, 18.339], [7.145, 8.558, 20.237], [0.75, 8.698, 21.994], [4.848, 10.443, 23.597], [9.93, 6.904, 21.415], [10.009, 3.636, 21.457], [8.851, 10.443, 25.18], [7.708, 5.192, 25.607], [4.754, 3.742, 17.966], [10.149, 1.692, 25.549], [4.898, 5.192, 25.555], [2.126, 6.94, 23.789], [6.261, 1.694, 24.08], [8.073, 2.628, 15.43], [5.966, 7.428, 15.65], [3.6, 6.94, 25.181], [3.598, 3.44, 25.18], [7.101, 1.745, 20.013], [10.095, 6.94, 23.589], [4.898, 8.69, 25.552], [8.701, 5.297, 21.679], [2.455, 5.19, 25.601], [8.576, 0.973, 21.203], [8.789, 8.79, 21.456], [8.854, 6.941, 25.18], [7.708, 8.697, 25.606], [0.663, 5.252, 21.896], [4.469, 3.472, 21.478], [3.429, 9.407, 15.469], [4.847, 6.941, 23.596], [10.15, 5.189, 25.546], [4.847, 3.441, 23.597], [2.127, 3.442, 23.784], [10.15, 8.686, 25.548], [5.975, 1.706, 21.852], [5.666, 3.436, 16.075], [3.405, 1.716, 21.692], [0.625, 1.649, 21.96], [2.033, 8.756, 20.331], [0.401, 7.513, 19.74], [7.376, 6.944, 23.796], [2.007, 1.677, 20.182], [4.406, 6.852, 21.488], [3.317, 10.443, 19.865], [6.038, 8.735, 21.947], [8.643, 10.114, 18.661], [1.905, 8.993, 18.207], [5.403, 1.072, 14.914], [0.974, 8.482, 13.336], [10.234, 7.831, 15.072], [3.846, 3.498, 13.645], [1.691, 1.248, 18.065], [3.492, 8.732, 21.789], [9.216, 8.485, 16.856], [0.615, 9.902, 15.576], [9.222, 4.09, 16.037], [1.328, 0.923, 12.995], [5.786, 3.433, 19.835], [5.425, 9.338, 14.443], [4.02, 2.634, 15.117], [2.053, 10.221, 14.367], [3.089, 7.133, 19.858], [7.166, 10.203, 16.27], [6.132, 10.359, 19.961], [8.457, 6.799, 19.745], [3.287, 3.166, 19.423], [3.537, 10.403, 17.561], [9.202, 5.913, 15.631], [0.241, 10.182, 17.774], [4.344, 8.271, 17.726], [7.464, 1.937, 18.022], [5.655, 6.95, 17.359], [3.158, 3.507, 16.642], [6.506, 5.266, 18.109], [9.948, 6.487, 18.008], [0.583, 3.081, 19.854], [0.355, 3.421, 15.791], [5.874, 6.943, 20.075], [3.697, 9.883, 12.985], [8.306, 3.36, 20.309], [1.316, 3.49, 17.778], [9.952, 10.386, 21.602], [6.672, 1.711, 16.349]]}, "structure_after_r2SCAN": {"cell_angstrom": [10.5, 10.5, 31.0], "elements": "Si O Si Si Si O O O O Si O O Si O O O O O Si O O Si O O Si Si O Si O Si O O O O Si O O Si O Si O O O Si Si O Si Si Si O Si O O O Si O O O O O O O O Si O O O O O Si O O Hf O Hf O O O O O O Hf O O O Hf Hf O Hf O O Hf Hf Hf O O Hf O Hf O O Hf Hf Hf O Hf O O O Hf O O Hf Hf Hf O O O O O O Hf O O Hf O O O O O O O O O O Hf O O Hf Hf O O O O O O Tm O O O O O Nb O O Tm Nb Nb O O O O O Tm O Tm O O Nb O O Tm O O O O O Tm Nb Nb", "tags": "000010011100010000011100110110011101101110000110110000111001101111001000221212122212212122222111211121122122221122122121122111222221111112111111111111111111111111111111111111111111", "positions_angstrom": [[8.664, 9.329, 6.387], [10.185, 8.838, 6.326], [7.684, 6.596, 6.24], [7.259, 2.282, 8.666], [7.838, 8.769, 11.826], [2.057, 10.131, 6.308], [5.978, 1.662, 7.872], [2.605, 5.376, 11.184], [3.775, 7.57, 11.965], [2.768, 2.362, 9.261], [9.453, 3.037, 5.393], [3.985, 9.291, 7.783], [4.941, 5.082, 6.413], [10.264, 10.407, 9.683], [10.035, 4.465, 7.642], [1.264, 8.725, 8.372], [8.048, 9.364, 7.907], [1.68, 3.224, 8.439], [7.469, 8.053, 8.706], [6.625, 8.336, 17.937], [3.549, 7.276, 9.488], [7.635, 9.38, 17.242], [6.226, 5.941, 5.897], [8.746, 0.332, 5.776], [5.231, 4.376, 9.361], [3.791, 6.386, 10.837], [8.416, 2.32, 7.55], [9.158, 0.716, 10.582], [4.12, 3.206, 9.524], [5.539, 1.998, 6.326], [4.389, 0.881, 6.056], [0.365, 6.092, 12.439], [0.15, 7.956, 10.586], [7.872, 1.335, 9.822], [3.386, 0.126, 7.097], [2.133, 1.92, 10.674], [0.376, 4.897, 10.065], [2.026, 5.938, 6.26], [8.582, 10.21, 11.702], [3.518, 9.157, 11.524], [6.715, 3.688, 9.294], [6.88, 1.986, 5.404], [7.811, 8.13, 5.639], [4.512, 8.522, 9.084], [0.859, 4.606, 8.556], [9.997, 1.904, 11.259], [1.01, 2.074, 11.832], [1.22, 8.806, 6.75], [1.089, 4.972, 11.522], [5.104, 5.448, 10.594], [9.922, 4.499, 6.013], [8.8, 5.603, 5.618], [1.813, 5.718, 7.861], [5.887, 7.891, 8.566], [0.041, 7.643, 12.142], [0.99, 3.608, 12.346], [6.559, 8.866, 12.755], [4.932, 5.23, 8.017], [3.539, 5.602, 5.795], [2.12, 9.523, 10.768], [4.656, 1.656, 17.416], [0.9, 5.006, 5.497], [4.658, 9.476, 10.394], [0.847, 9.212, 9.824], [7.765, 8.145, 10.305], [8.981, 7.843, 12.65], [4.967, 3.49, 6.102], [1.839, 7.519, 6.007], [0.719, 7.205, 16.311], [8.409, 1.913, 5.979], [7.998, 6.759, 7.854], [3.024, 1.074, 8.341], [5.917, 5.251, 23.87], [7.028, 3.501, 23.58], [4.341, 10.507, 21.27], [9.75, 10.499, 23.382], [3.776, 5.761, 17.244], [7.359, 1.752, 25.394], [3.14, 5.174, 21.454], [4.55, 1.749, 25.346], [9.749, 3.494, 23.378], [3.252, 10.498, 24.969], [2.436, 1.14, 15.36], [1.78, 10.498, 23.577], [7.03, 10.503, 23.58], [6.87, 5.199, 20.039], [0.665, 1.748, 23.859], [0.268, 10.487, 19.871], [0.667, 8.748, 23.862], [2.108, 8.749, 25.392], [2.108, 1.751, 25.385], [8.505, 3.498, 24.967], [0.667, 5.247, 23.86], [2.214, 7.019, 17.656], [5.667, 5.171, 21.693], [9.156, 4.332, 17.525], [5.918, 8.753, 23.868], [1.031, 5.505, 18.146], [6.818, 8.617, 20.038], [0.418, 8.755, 21.784], [4.501, 10.501, 23.386], [9.605, 6.957, 21.194], [9.682, 3.688, 21.248], [8.504, 10.501, 24.969], [7.361, 5.25, 25.396], [4.431, 3.792, 17.777], [9.802, 1.749, 25.338], [4.551, 5.25, 25.345], [1.779, 6.998, 23.578], [5.914, 1.752, 23.869], [7.762, 2.675, 15.205], [5.688, 7.452, 15.491], [3.253, 6.998, 24.97], [3.25, 3.498, 24.969], [6.764, 1.802, 19.803], [9.748, 6.997, 23.378], [4.551, 8.748, 25.342], [8.371, 5.353, 21.474], [2.108, 5.248, 25.391], [8.228, 1.01, 20.995], [8.46, 8.833, 21.253], [8.507, 6.999, 24.97], [7.361, 8.755, 25.396], [0.328, 5.308, 21.679], [4.125, 3.518, 21.264], [3.182, 9.287, 15.323], [4.5, 6.999, 23.385], [9.803, 5.247, 25.335], [4.5, 3.499, 23.387], [1.78, 3.5, 23.574], [9.803, 8.744, 25.338], [5.635, 1.769, 21.645], [5.357, 3.474, 15.887], [3.059, 1.765, 21.515], [0.279, 1.698, 21.752], [1.716, 8.81, 20.129], [0.083, 7.573, 19.514], [7.029, 7.002, 23.586], [1.676, 1.736, 19.986], [4.073, 6.9, 21.281], [2.984, 10.509, 19.666], [5.705, 8.786, 21.74], [8.305, 10.139, 18.507], [1.613, 9.048, 18.009], [5.108, 1.065, 14.804], [0.878, 8.507, 13.238], [9.913, 7.896, 14.906], [3.481, 3.3, 13.464], [1.348, 1.304, 17.89], [3.16, 8.792, 21.591], [8.901, 8.526, 16.69], [0.339, 9.923, 15.415], [8.948, 4.14, 15.709], [1.252, 0.965, 12.971], [5.472, 3.494, 19.637], [5.244, 9.35, 14.352], [3.702, 2.588, 15.003], [1.843, 10.154, 14.275], [2.754, 7.173, 19.673], [6.883, 10.236, 16.085], [5.8, 10.413, 19.763], [8.141, 6.839, 19.538], [2.976, 3.206, 19.251], [3.216, 10.478, 17.332], [8.893, 5.979, 15.384], [-0.078, 10.202, 17.611], [4.039, 8.309, 17.578], [7.192, 1.979, 17.821], [5.326, 6.984, 17.193], [2.835, 3.552, 16.466], [6.181, 5.311, 17.926], [9.635, 6.492, 17.803], [0.256, 3.148, 19.649], [0.089, 3.493, 15.468], [5.546, 6.996, 19.862], [3.59, 9.936, 12.918], [7.98, 3.406, 20.112], [0.953, 3.515, 17.537], [9.612, 10.433, 21.396], [6.386, 1.777, 16.16]]}, "notes_on_the_results": {"known_limit": "Where our DFT code holds a lanthanide's 4f shell in the core, it uses pslibrary's PAW files with an added f projector. That projector was set by agreement with VASP, so a repeat in VASP isn't wholly independent. "}, "run_times": ["melt and quench of 2 cells with the learned potential PET-MAD, 64 runs (180 atoms): 2,581 to 5,042 s each on 4 vCPUs (AMD EPYC, Intel Xeon).", "r²SCAN relaxation in our DFT code, 128 runs (180 atoms): 157 to 736 s each on 16 vCPUs (AMD EPYC, Intel Xeon).", "HSE06 single point in our DFT code, 4 runs (180 atoms): 952 to 1,019 s each on 16 vCPUs (AMD EPYC)."]}